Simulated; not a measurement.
{"formula": "Cs3PO3F2", "space_group": "Fmm2", "property": "refractive index and optical absorption", "method": {"name": "r²SCAN by independent particles, moved to HSE06's gap, without excitons, local fields, phonons or spin–orbit coupling", "program": "dft", "known_error": "In our tests on 54 crystals with direct gaps over 1.2 eV, it missed the refractive index measured below the gap by 3% on average, while Abbe numbers were about a quarter too high, and absorption near the edge was often only half the measured."}, "notes": ["The onsets share the error of HSE06's gap. In our tests on 19 crystals other than halides to which it gave over 6 eV, HSE06 missed the measured gap, mostly an edge of absorption, by 0.65 eV on average, and was usually too narrow.", "The remaining notes are on the crystal's structure and ground state.", "The gap in r²SCAN is typically 20 to 30% too narrow, by our tests."], "structure": {"cell": {"a": 11.478, "b": 12.038, "c": 11.263}, "sites": [["Cs", "4a", 0, 0, 0], ["Cs", "4a", 0, 0, 0.3711], ["Cs", "8b", 0.25, 0.25, 0.4356], ["Cs", "8d", 0.1933, 0, 0.6772], ["P", "8c", 0, 0.2444, 0.1713], ["O", "8c", 0, 0.1707, 0.5725], ["O", "16e", 0.1108, 0.1778, 0.1842], ["F", "8c", 0, 0.1763, 0.7923], ["F", "8d", 0.2417, 0, 0.9285]], "relaxed_in": "r²SCAN", "starting_structure": "a guess, made by putting other elements into another crystal's structure, and relaxing or resizing it with learned potentials"}, "values": {"refractive_index_at_long_wavelengths": 1.57, "electronic_permittivity": 2.47, "refractive_index_at_589_nm": 1.58, "refractive_index_at_589_nm_by_polarisation": {"along a": 1.59, "along b": 1.59, "along c": 1.58}, "birefringence_at_long_wavelengths": 0.007, "birefringence_at_589_nm": 0.008, "abbe_number": 72, "onset_of_direct_absorption_at_1_per_μm_eV": 7.44, "onset_above_band_gap_eV": 1.17, "onset_of_direct_absorption_at_10_per_μm_eV": 8.11, "direct_absorption_at_589_nm_per_μm": 0, "efficiency_of_an_ideal_solar_cell_0.5_μm_thick_by_direct_absorption_percent": 0.0}, "ground_state": {"method": "r²SCAN", "program": "dft", "energy_above_hull_meV_per_atom": 1, "magnetic_order": "none"}, "notes_on_the_results": {"notes": ["Every transition is moved up by 0.96 eV, which makes the least direct gap 6.27 eV, as in HSE06. That is also its band gap.", "The transition across r²SCAN's least direct gap, at Γ, is forbidden or nearly so: its Kane energy 2|p|²/m is under 0.01 eV. The first transition at that point whose mean Kane energy is 1 eV or more lies 1.70 eV higher.", "Direct absorption that is under 1 per μm, but can still matter in a thick piece, begins at the least direct gap of 6.27 eV.", "Some polarisation reaches 1 per μm at 7.39 eV, and at 7.58 eV all of them do, a spread of 0.18 eV. By axis, it is first reached at 7.39 eV along a, 7.40 eV along b and 7.58 eV along c.", "Up to 13 eV, the mean ε₂, smoothed by 0.1 eV, has a peak of 2.1 at 9.9 eV."]}, "run_times": {"this_property": ["HSE06 single point with band energies (18 atoms, 16 k-points, bands at 1 k-point): 13 s on 16 vCPUs (Intel Xeon).", "r²SCAN single point with independent-particle optics (18 atoms, 4×4×4 k-mesh, 138 bands, k·p interpolation between the k-points): 2.6 min on 4 vCPUs (Intel Xeon).", "r²SCAN single point with independent-particle optics (18 atoms, 4×4×4 k-mesh, 1 k-point for the optics, 43 empty bands): 42 s on 4 vCPUs (Intel Xeon).", "Together these used 17 vCPU-minutes."]}}